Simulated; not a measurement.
{"formula": "C10H9F2N3O", "space_group": "P-1", "property": "relaxed structure and formation energy", "method": {"name": "r²SCAN+rVV10", "program": "dft", "known_error": "On molecular and organic crystals with hydrogen in our tests, none with a Hubbard U, it put 14 formation energies 0.1 eV per atom below their measured enthalpies, and made volumes 5% too small, on average. Its competing phases and elements may have used any of our builds. Put on one zero, their energies agreed within 0.13 meV per atom in nine of ten, but about one magnetic run in fifty ended in another state."}, "notes": ["The hull is built from a list of measured and predicted phases of these elements, in the same method. Most of those were relaxed by a learned potential and then loosely by DFT, which in a few left the potential's cell as it was.", "The formation energy leaves out zero-point energy, which matters with so much hydrogen.", "The cohesive energy is relative to free atoms, and not to free molecules.", "An organic compound can lie far above the hull and still keep, since its bonds change only over high barriers.", "The groups are judged by their atoms' distances, and leave out bonds to metals.", "A label such as C1 counts that element's sites, in the structure's order.", "The formation energy is relative to graphite, H₂ molecules, O₂ molecules, N₂ molecules and F₂ molecules.", "Our list of phases has no other structure of this formula, so none was compared.", "In a crystal of molecules, the gap in r²SCAN+rVV10 was typically 35 to 45% narrower than by G₀W₀ in our tests."], "values": {"formation_energy_eV_per_atom": -0.287, "energy_above_hull_meV_per_atom": 288, "cohesive_energy_eV_per_atom": 4.97, "band_gap_eV": 3.78, "gap_is_direct": true, "least_direct_gap_eV": 3.78, "density_g_per_cm3": 1.59, "volume_Å3_per_atom": 9.42, "magnetic_order": "none", "covalent_groups_of_non_metals_per_formula_unit": {"C10H9F2N3O": 1}, "dimensions_of_bonding": 0, "is_polar": false, "nearest_neighbours_Å": {"C–H": 1.08, "C–O": 1.22, "C–N": 1.29, "C–F": 1.35, "C–C": 1.39}, "neighbours": {"C1": "3 H at 1.09 Å and 1 C at 1.47 Å", "C2, C3, C6, C9 and C10": "1 H at 1.08 to 1.09 Å and 2 C at 1.39 to 1.40 Å (C–C–C 119 to 121°)", "C4": "2 N at 1.29 and 1.38 Å and 1 C at 1.47 Å", "C5": "2 C at 1.40 Å and 1 N at 1.41 Å", "C7": "1 O at 1.22 Å and 2 N at 1.37 and 1.40 Å", "C8": "1 H at 1.09 Å, 2 F at 1.35 and 1.37 Å and 1 N at 1.41 Å", "H1, H2, H3, H4, H5, H6, H7, H8 and H9": "1 C at 1.08 to 1.09 Å", "O": "1 C at 1.22 Å", "N1": "1 C at 1.29 Å and 1 N at 1.38 Å (C–N–N 106°)", "N2": "2 C at 1.37 and 1.41 Å and 1 N at 1.38 Å", "N3": "3 C (1 at 1.38, 1 at 1.40 and 1 at 1.41 Å)", "F1 and F2": "1 C at 1.35 to 1.37 Å"}, "lowest_mixture_of_other_formulas": [{"formula": "NH4F", "space_group": "P-43m", "share_of_atoms": 0.48, "formation_energy_eV_per_atom": -0.962, "structure_is_from": "our own calculations"}, {"formula": "C", "share_of_atoms": 0.36}, {"formula": "C3H3O3N3", "space_group": "C2/c", "share_of_atoms": 0.16, "formation_energy_eV_per_atom": -0.711, "structure_is_from": "the Materials Project"}], "energy_above_that_mixture_meV_per_atom": 288}, "structure": {"cell": {"a": 7.029, "b": 7.838, "c": 8.67, "alpha": 87.42, "beta": 81.78, "gamma": 85.42}, "sites": [["C", "2i", 0.1471, 0.0083, 0.2656], ["C", "2i", 0.1807, 0.515, 0.682], ["C", "2i", 0.1849, 0.3996, 0.8078], ["C", "2i", 0.1998, 0.8252, 0.2953], ["C", "2i", 0.2555, 0.4611, 0.5326], ["C", "2i", 0.2607, 0.2314, 0.7871], ["C", "2i", 0.2981, 0.5483, 0.2498], ["C", "2i", 0.2978, 0.7379, 0.0163], ["C", "2i", 0.334, 0.2932, 0.5102], ["C", "2i", 0.3345, 0.1794, 0.6379], ["H", "2i", 0.0384, 0.0232, 0.187], ["H", "2i", 0.0886, 0.0674, 0.3753], ["H", "2i", 0.1206, 0.6453, 0.6978], ["H", "2i", 0.1273, 0.4403, 0.924], ["H", "2i", 0.2715, 0.075, 0.2111], ["H", "2i", 0.2625, 0.1428, 0.8864], ["H", "2i", 0.3668, 0.6233, 0.9597], ["H", "2i", 0.3938, 0.2537, 0.3945], ["H", "2i", 0.3933, 0.0484, 0.6197], ["O", "2i", 0.3501, 0.4152, 0.1828], ["N", "2i", 0.1893, 0.7491, 0.4317], ["N", "2i", 0.2514, 0.5794, 0.4059], ["N", "2i", 0.2674, 0.7105, 0.18], ["F", "2i", 0.1262, 0.7832, 0.9625], ["F", "2i", 0.4075, 0.8716, 0.977]], "relaxed_in": "r²SCAN+rVV10", "before_relaxation": {"source": "a measured one from the Crystallography Open Database", "space_group": "P-1", "cell": {"a": 7.291, "b": 8.21, "c": 8.871, "alpha": 85.88, "beta": 80.43, "gamma": 81.71}, "sites": [["C", "2i", 0.1498, 0.0093, 0.2674], ["C", "2i", 0.1841, 0.5193, 0.673], ["C", "2i", 0.1874, 0.4064, 0.795], ["C", "2i", 0.2007, 0.8291, 0.2956], ["C", "2i", 0.2538, 0.47, 0.527], ["C", "2i", 0.2578, 0.245, 0.7739], ["C", "2i", 0.2992, 0.5626, 0.249], ["C", "2i", 0.3023, 0.7481, 0.0207], ["C", "2i", 0.3265, 0.308, 0.504], ["C", "2i", 0.3273, 0.1967, 0.6287], ["H", "2i", 0.0518, 0.0284, 0.2056], ["H", "2i", 0.1068, 0.0602, 0.3634], ["H", "2i", 0.1348, 0.6287, 0.689], ["H", "2i", 0.1409, 0.4405, 0.8934], ["H", "2i", 0.2578, 0.0558, 0.2151], ["H", "2i", 0.2585, 0.1691, 0.8569], ["H", "2i", 0.3669, 0.6477, 0.9718], ["H", "2i", 0.3745, 0.2736, 0.4059], ["H", "2i", 0.376, 0.087, 0.6136], ["O", "2i", 0.3536, 0.4354, 0.1825], ["N", "2i", 0.1894, 0.754, 0.4285], ["N", "2i", 0.2507, 0.588, 0.4015], ["N", "2i", 0.2681, 0.7202, 0.1812], ["F", "2i", 0.1397, 0.7976, 0.9677], ["F", "2i", 0.4051, 0.8727, 0.9831]]}}, "measured": ["Measured at an unlisted temperature: a = 7.291 Å, b = 8.210 Å, c = 8.871 Å, α = 85.88°, β = 80.43° and γ = 81.71° (Acta Crystallographica E, 2006; COD 2209565). The relaxed volume is 9.0% smaller. In the measured cell, the relaxed fractional coordinates put every atom but H within 0.18 Å of its measured place, and every H within 0.33 Å. A measured place of H is often rough, above all where it was found with X-rays, which hardly see H and put it too near the atom that it is bonded to."], "notes_on_the_results": {"notes": ["DFT reaches this structure both by itself and after a learned potential has taken the relaxation's first steps. No distortion of lower symmetry was looked for, except any that an order of spins or orbitals brings, so the crystal may be unstable against one.", "Its volume ends 9% smaller than in the measured structure from which it began. The calculation leaves out thermal and zero-point expansion.", "The strongest bonds, judged by their lengths, form separate C₁₀H₉ON₃F₂ groups, and the shortest contact between those is H–O at 2.19 Å. Between atoms other than H it is F–F at 2.56 Å.", "The NH₄F in the mixture lies 11 meV per atom below a measured form, which is in space group P6_3mc (COD 2107259).", "No moments survive from a start with parallel spins.", "The band gap is direct, at the zone-boundary point k = (0, 0.5, 0). The valence bands are as high at the zone-boundary point k = (0, 0.5, 0.5), to within 0.01 eV. Here k is in the reciprocal axes of the conventional cell."]}, "run_times": {"relaxation_and_ground_state": ["The learned potential PET-MAD, first guess at the structure, which DFT may not use (50 atoms): 31 s on 4 vCPUs (AMD EPYC).", "r²SCAN+rVV10 single point, 2 runs (50 atoms, spin-polarised): 11 s (24 k-points) and 14 s (3×3×3 k-mesh) on 16 vCPUs (Intel Xeon).", "r²SCAN+rVV10 relaxation, 5 runs (50 atoms): from 7 s (18 k-points, 2 steps) to 54 s (3×3×3 k-mesh, 17 steps) on 16 vCPUs (Intel Xeon), summing to 2.0 min.", "r²SCAN+rVV10 single point with band energies, 2 runs (50 atoms, 24 k-points): 22 s (bands at 59 k-points) and 23 s (bands at 106 k-points) on 16 vCPUs (Intel Xeon).", "Together these used 54 vCPU-minutes."]}}